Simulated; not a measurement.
{"formula": "Mg2In9Sn", "space_group": "P4/mmm", "property": "Mössbauer parameters", "of": {"nucleus": "119Sn"}, "method": {"name": "r²SCAN", "program": "dft", "known_error": "In our tests its isomer shifts missed 27 measured ones by 0.12 mm/s on average, and its splittings were typically a quarter off, and too large for tin(II)."}, "notes": ["The parameters are for atoms at rest. Velocities are for the γ ray of 23.87 keV. The splitting has the sign of eQVzz, for the excited level's tabulated quadrupole moment Q of −132 mb (Stone, IAEA, INDC(NDS)-0833, 2021).", "The isomer shift is against CaSnO₃ or SnO₂, from the density at the nucleus by a straight line that is fitted to the measured shifts of 27 sites. How well it ranks similar crystals hasn't been tested.", "Spin–orbit coupling is left out, which can move the gradients at and beside In and Sn. In our tests it moved some heavy elements' by next to nothing, and Bi's in Bi₂Se₃ by over half."], "structure": {"cell": {"a": 4.574, "c": 14.393}, "sites": [["Mg", "2g", 0, 0, 0.3388], ["In", "1c", 0.5, 0.5, 0], ["In", "2e", 0, 0.5, 0.5], ["In", "2h", 0.5, 0.5, 0.3384], ["In", "4i", 0, 0.5, 0.1751], ["Sn", "1a", 0, 0, 0]], "relaxed_in": "r²SCAN", "starting_structure": "a calculated one from the Alexandria database"}, "values": {"sites": {"Sn": {"isomer_shift_mm_per_s": 2.91, "quadrupole_splitting_mm_per_s": -0.37, "Vzz_1e21_V_per_m2": 4.48, "asymmetry": 0, "Vzz_axis": "along c"}}}, "ground_state": {"method": "r²SCAN", "program": "dft", "energy_above_hull_meV_per_atom": 44, "magnetic_order": "none"}, "notes_on_the_results": {"notes": ["At Sn, a coarser mesh of k-points changes the quadrupole splitting by 0.03 mm/s.", "By Löwdin's projections, Sn's valence shell holds 1.60 s and 2.24 p electrons, of which the p orbital along the axis of Vzz holds 0.71 electrons, and the two across it 0.76 each on average. These counts move charge from anions to cations, so they compare only between sites with like neighbours, and to about 0.03 electron. In our tests an imbalance of under 0.2 electron followed the gradient poorly. In a few test crystals an s electron was worth about +3.6 mm/s of shift, and a p electron −0.4."]}, "run_times": {"this_property": ["r²SCAN single point with electric field gradients (12 atoms, 588 k-points): 11 s on 16 vCPUs (AMD EPYC).", "r²SCAN single point with electric field gradients (12 atoms, 288 k-points): 27 s on 4 vCPUs (AMD EPYC).", "r²SCAN single point (12 atoms, 288 k-points): 38 s on 4 vCPUs (AMD EPYC).", "Together these used 7.3 vCPU-minutes."]}}